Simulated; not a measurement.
{"formula": "Ge3VCl9", "space_group": "Cc", "property": "relaxed structure and formation energy", "method": {"name": "r²SCAN+U+rVV10 (U = 1 eV on V)", "program": "dft", "known_error": "On oxides and halides with a U in our tests, it missed measured formation enthalpies by 0.03 eV per atom and volumes by 2% on average. Its competing phases and elements may have used any of our builds. Put on one zero, their energies agreed within 0.13 meV per atom in nine of ten, but about one magnetic run in fifty ended in another state."}, "notes": ["A learned potential took the relaxation's first steps, and DFT finished it. No distortion of lower symmetry was looked for, except any that an order of spins or orbitals brings, so the crystal may be unstable against one.", "The hull is built from a list of measured and predicted phases of these elements, in the same method. Most of those were relaxed by a learned potential and then loosely by DFT, which in a few left the potential's cell as it was.", "The energies of the metals with a U, and of O₂, F₂ and Cl₂, each have a shift that is fitted to measured formation enthalpies.", "A label such as Ge1 counts that element's sites, in the structure's order.", "The formation energy is relative to diamond Ge, V's fitted energy and Cl₂'s fitted energy.", "Our list of phases has no other structure of this formula, so none was compared.", "In our tests on five chlorides and bromides, the gap in r²SCAN with a U was up to 1.5 eV too narrow.", "r²SCAN+U+rVV10 can choose the wrong magnetic order, or give one to a crystal that really has none."], "caution": "Some of these results are doubtful; see the notes after them.", "values": {"formation_energy_eV_per_atom": -1.02, "energy_above_hull_meV_per_atom": 71, "band_gap_eV": 1.2, "gap_is_direct": true, "least_direct_gap_eV": 1.2, "density_g_per_cm3": 2.84, "volume_Å3_per_atom": 26.43, "magnetic_order": "ferromagnetic", "kind_of_order_is_decided_in_this_method": false, "net_moment_μB_per_formula_unit": 2.0, "dimensions_of_bonding": 1, "is_polar": true, "nearest_neighbours_Å": {"V–Cl": 2.23, "Ge–Cl": 2.31}, "neighbours": {"Ge1": "4 Cl (3 at 2.38 to 2.49 and 1 at 2.89 Å) [GeCl₄, all to one side, with angles of 83 to 167°; 1 more Cl at 3.31 Å]", "Ge2": "3 Cl (1 at 2.31, 1 at 2.32 and 1 at 2.54 Å) [GeCl₃ trigonal pyramid]", "Ge3": "4 Cl at 2.37 to 2.80 Å [GeCl₄, all to one side, with angles of 81 to 170°]", "V": "6 Cl at 2.23 to 2.52 Å [VCl₆ octahedron, uneven bonds, angles 84 to 94°]", "Cl1, Cl5, Cl6, Cl7 and Cl8": "1 Ge at 2.38 to 2.54 Å and 1 V at 2.37 to 2.52 Å (Ge–Cl–V 92 to 108°)", "Cl2 and Cl4": "2 Ge (1 at 2.31 to 2.32 and 1 at 2.80 to 2.89 Å) (101 to 104° apart)", "Cl3": "2 Ge at 2.37 and 2.54 Å (109° apart)", "Cl9": "1 V at 2.23 Å"}, "shortest_distances_of_other_pairs_Å": {"Ge–V": 3.54, "Ge–Ge": 3.85}, "lowest_mixture_of_other_formulas": [{"formula": "GeCl4", "space_group": "P2_1/c", "share_of_atoms": 0.673, "formation_energy_eV_per_atom": -1.065, "structure_is_from": "the Materials Project"}, {"formula": "VCl2", "space_group": "P-3m1", "share_of_atoms": 0.231, "formation_energy_eV_per_atom": -1.623, "structure_is_from": "the Materials Project"}, {"formula": "Ge", "share_of_atoms": 0.096}], "energy_above_that_mixture_meV_per_atom": 71}, "structure": {"cell": {"a": 20.607, "b": 6.783, "c": 10.894, "beta": 115.48}, "sites": [["Ge", "4a", 0, 0.1101, 0], ["Ge", "4a", 0.2162, 0.0982, 0.2046], ["Ge", "4a", 0.2388, 0.3849, 0.9038], ["V", "4a", 0.412, 0.2376, 0.1559], ["Cl", "4a", 0.0125, 0.0525, 0.796], ["Cl", "4a", 0.1261, 0.1362, 0.6173], ["Cl", "4a", 0.161, 0.3452, 0.0117], ["Cl", "4a", 0.1615, 0.2625, 0.3212], ["Cl", "4a", 0.3022, 0.0654, 0.0118], ["Cl", "4a", 0.3318, 0.4629, 0.5956], ["Cl", "4a", 0.3887, 0.2099, 0.35], ["Cl", "4a", 0.4305, 0.3118, 0.9569], ["Cl", "4a", 0.4798, -0.0335, 0.2041]], "relaxed_in": "r²SCAN+U+rVV10 (U = 1 eV on V)", "before_relaxation": {"source": "a calculated one from the Alexandria database", "space_group": "Cc", "cell": {"a": 21.761, "b": 7.488, "c": 11.288, "beta": 118.63}, "sites": [["Ge", "4a", 0, 0.0955, 0], ["Ge", "4a", 0.2259, 0.123, 0.2294], ["Ge", "4a", 0.235, 0.3799, 0.9087], ["V", "4a", 0.4157, 0.2554, 0.1551], ["Cl", "4a", 0.0102, 0.0446, 0.7986], ["Cl", "4a", 0.1399, 0.0962, 0.6396], ["Cl", "4a", 0.1702, 0.3475, 0.0292], ["Cl", "4a", 0.1728, 0.2775, 0.3364], ["Cl", "4a", 0.3078, 0.0963, 0.0121], ["Cl", "4a", 0.3361, 0.478, 0.5879], ["Cl", "4a", 0.3969, 0.224, 0.3478], ["Cl", "4a", 0.434, 0.3234, 0.9617], ["Cl", "4a", 0.4819, 0.0125, 0.2041]]}}, "notes_on_the_results": {"notes": ["Through its 4 Cl, Ge1 shares an edge with 1 V, and corners with 1 Ge (Ge–Cl–Ge 101°) and 1 V. Through its 3 Cl, Ge2 shares corners with 3 Ge (Ge–Cl–Ge 101 to 109°). Through its 4 Cl, Ge3 shares an edge with 1 V, and corners with 2 Ge (Ge–Cl–Ge 104 to 109°). Through its 6 Cl, V shares edges with 2 Ge, and a corner with 1 Ge.", "The strongest bonds, judged by their lengths, form chains, and the shortest contact between those is Ge–Cl at 2.89 Å.", "The magnetic order is undecided, since the lowest states are too close to rank with confidence.", "Occupations of the d shells' natural orbitals, out of 1 for each spin, with U = 1 eV on V: V, majority 0.99 × 2, 0.33, 0.24, 0.18 and minority 0.25, 0.21, 0.11, 0.08, 0.06.", "The electrons with a U may settle in several states, and this is the lowest that a search found in this cell.", "The band gap is direct, at the zone-boundary point k = (1, 0, 0). Both edges of the gap belong to the majority spin. Here k is in the reciprocal axes of the conventional cell."]}, "run_times": {"relaxation_and_ground_state": ["The learned potential PET-OMat, first guess at the structure, which DFT may not use (26 atoms): 10 s on 4 vCPUs (AMD EPYC).", "r²SCAN+U+rVV10 single point, 22 runs (spin-polarised): from 15 s (26 atoms, 9 k-points, light settings) to 5.7 min (52 atoms, 18 k-points, light settings) on 16 vCPUs (Intel Xeon), summing to 30 min.", "r²SCAN+U+rVV10 single point (26 atoms, 10 k-points, light settings): 27 s on 4 vCPUs (Intel Xeon).", "r²SCAN+U+rVV10 search for the lowest filling of the orbitals, 2 runs (26 atoms, 6 k-points, spin-polarised, light settings): 3.1 to 25 min each on 4 vCPUs (Intel Xeon).", "r²SCAN+U+rVV10 relaxation, 4 runs (spin-polarised): from 37 s (26 atoms, 16 k-points, 2 steps) to 2.4 min (52 atoms, 36 k-points, 2 steps) on 16 vCPUs (Intel Xeon), summing to 6.4 min.", "r²SCAN+U+rVV10 single point with band energies, 2 runs (26 atoms, 72 k-points, spin-polarised): 88 s (bands at 22 k-points) and 2.2 min (bands at 42 k-points) on 16 vCPUs (Intel Xeon).", "Together these used 13 vCPU-hours."]}}